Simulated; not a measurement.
{"formula": "RbCr2RhO8", "space_group": "C2/m", "property": "Bader charges", "method": {"name": "r²SCAN, with Bader's analysis of the density", "program": "our DFT code", "known_error": "In our tests on over 100 crystals, our DFT code's and VASP's mean charges of an element differed by 0.01 e in the median, and by about 0.3 e at most, in perchlorates, where our DFT code's match a calculation with all the electrons."}, "notes": ["Sites are numbered by element in the order of the structure's list, and are given only where an element's atoms differ by 0.05 e or more.", "A Bader charge is not an oxidation state: in a salt it's usually smaller, and in an alloy it also counts how the atoms share the space.", "Our own script averages the atoms' charges, and gives any maximum of the density on a bond between two like atoms of a non-metal or metalloid to those atoms."], "caution": "The crystal's structure or ground state is in some doubt; see the notes after the results.", "structure": {"cell": {"a": 8.485, "b": 5.496, "c": 8.045, "beta": 96.75}, "sites": [["Rb", "2a", 0, 0, 0], ["Cr", "4i", 0.3805, 0, 0.693], ["Rh", "2c", 0, 0, 0.5], ["O", "4i", 0.2316, 0, 0.5429], ["O", "4i", 0.3235, 0, 0.8754], ["O", "8j", 0.0077, 0.2503, 0.3226]], "relaxed_in": "r²SCAN", "starting_structure": "a calculated one from the Open Quantum Materials Database"}, "values": {"mean_charges_e": {"Rb": 0.92, "Cr": 2.17, "Rh": 1.65, "O": -0.86}, "charges_of_unlike_sites_e": {"O1": -0.83, "O2": -0.81, "O3": -0.91}, "mean_basin_volumes_Å3": {"Rb": 26.1, "Cr": 7.5, "Rh": 11.1, "O": 15.9}}, "ground_state": {"method": "r²SCAN", "program": "our DFT code", "energy_above_hull_meV_per_atom": 0, "magnetic_order": "none"}, "notes_on_the_results": {"notes": ["The basins leave out 4% of the cell, where the density is under 0.001 electrons per bohr³.", "The remaining notes are on the crystal's structure and ground state.", "The crystal's relaxation began in space group P-1 with 12 atoms in the primitive cell, and ended within 0.03 Å of the higher symmetry of space group C2/m.", "In our tests on compounds of Rh, Ir, Pd, Pt or Au with oxygen or a halogen, so narrow a gap in r²SCAN was typically 45 to 65% narrower than HSE06's, which may itself be too wide."]}, "run_times": {"this_property": ["Our DFT code, r²SCAN single point with Bader charges (12 atoms, 224 k-points): 12 s on 16 vCPUs (Intel Xeon)."]}}